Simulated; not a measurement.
{"title": "Diffusion of Os through RhSi, by Rh vacancies", "series": ["Guests in RhSi, on the Rh site", "Os in silicides, on a metal's site"], "method": "Plane-wave PAW DFT in our DFT code, in a neutral periodic cell of the ideal crystal, of fixed size, at 0 K, with no zero-point energy or spin–orbit coupling. The learned potential PET-OMat-S 1.0 proposed starting structures, and gives none of the values. r²SCAN relaxed them with quicker settings: a 2×2×2 k-mesh, a smearing of 0.2 eV, coarser grids, larger cores for a host's late metals, and plane waves that fade out around 390 eV. r²SCAN's energies are single points at those structures, on a 6×6×5 mesh (interpolated from a coarser one) with that cutoff at 570 eV and a search for lower electronic and magnetic states, and are extrapolated from a smearing of 0.1 eV to none. PBEsol, RPBE and optB86b-vdW gave single points on the coarse mesh, with spin only where r²SCAN has moments and with those structures stretched to each one's own lattice, and take r²SCAN's correction for the mesh.", "search": "The potential found 16 forms and tried 56 paths between them. r²SCAN then made 18 relaxations, screened the saddles that could matter by single points, and made 11 climbing-image elastic bands, from bent starts. No saddle's vibrations were calculated. The search allows one vacancy, within 5.2 Å of the guest, and at most one host atom on a wrong site, so it leaves out clusters of vacancies. This is diffusion through the perfect lattice, while in a real film grain boundaries are often much faster.", "definitions": "The migration barrier is the highest saddle of the lowest path found on which the guest can travel without end, over the defect's lowest form. The pair has to travel as a whole, so the vacancy must also get round the guest, or leave it and come back. A binding energy is positive where the two attract. The activation energies are the highest saddle over the lone guest on its site, with and without the cost of making the vacancy, and hold at low temperature while few guests are paired. But where a vacancy costs less than the binding energy, most guests on these sites are paired in equilibrium, so the one with equilibrium vacancies counts from the pair, and equals the migration barrier. Clusters aren't allowed for. A guest that prefers another sort of site has to pay that difference too. A removed host atom goes to a reservoir at either of two limits. Each is where the host meets that pure element (face-centred cubic Rh; diamond-cubic Si) or, if that comes first, where the other element's vacancies cost nothing. Each method has its own limits, which are named as in r²SCAN. These are outer bounds, which ignore antisites, the host's other compounds and any that the guest would form. A relaxation volume is by how much the defect would swell the crystal at a fixed shape (which the bulk modulus also assumes), and directions are on the conventional cell's three axes.", "known_errors": "Against measurements, the main method's activation energies with equilibrium vacancies, taken at a pure element's chemical potential or midway between the two and not at these records' narrower limits, were 51% off on average (2.25 eV, and at worst 101% too high, for Mo in MoSi₂) for 10 cases in TiC, ZrC, NbC, NiAl, MoSi₂, TiSi₂, CoSi₂ and TiN, and 9 were too high. That misses our mark for the values. The other functionals erred alike. The cell's size and the search's limits explain a part. The rest, which wasn't tested, is probably that real samples are off stoichiometry, and diffuse by clusters of defects or along boundaries. So diffusion in a real film may be many decades faster. The barrier wasn't checked apart from the other terms. In tests, a final mesh 1.6 times as dense moved 9 barriers by 0.01 eV on average (0.4% of their size, and 0.03 eV at most), and 21 vacancies' formation energies by 0.03 eV on average (1.4% of their size, and 0.13 eV at most). Cells of twice the size moved 14 barriers by 0.09 eV on average (3.0% of their size, and 0.39 eV at most), and 12 vacancies' formation energies by 0.07 eV on average (2.3% of their size, and 0.29 eV at most). VASP in our DFT code's place moved 7 barriers by 0.01 eV on average (0.3% of their size, and 0.02 eV at most), and 4 vacancies' formation energies by 0.01 eV on average (0.3% of their size, and 0.02 eV at most). The search can miss a lower path or form. Of 53 routes that a test searched again, twice as hard and with other potentials, 4 ended with a saddle or a resting form over 0.1 eV lower, and 2 with one that much higher, by up to 23% of the barrier. Binding energies are less sure in proportion. The denser mesh moved 7 of them by 0.03 eV on average (9% of their size, and 0.06 eV at most), and the larger cells moved 10 by 0.04 eV (10%, and 0.14 eV at most).", "host": {"name": "RhSi", "structure": "MnP type", "space_group": "Pnma (62)", "r²SCAN lattice constants, Å": [5.545, 3.092, 6.376], "r²SCAN bulk modulus, GPa": 218, "supercell": "96 sites, at least 11.26 Å from their images", "formation energy, eV per atom": {"r²SCAN": -0.85, "PBEsol": -0.89, "RPBE": -0.79, "optB86b-vdW": -0.78}, "r²SCAN mean Bader charges, e": {"Rh": -0.81, "Si": 0.81}, "r²SCAN chemical potentials, in eV from the pure elements'": {"Rh-rich": {"Rh": 0.0, "Si": -1.69}, "Si-rich": {"Rh": -1.69, "Si": 0.0}}}, "values": {"migration barrier, eV": {"r²SCAN": 3.32, "PBEsol": 3.26, "RPBE": 3.01, "optB86b-vdW": 3.13}, "vacancy's formation energy, eV": {"against pure Rh": {"r²SCAN": 2.96, "PBEsol": 2.87, "RPBE": 2.72, "optB86b-vdW": 2.73}, "Rh-rich": {"r²SCAN": 2.96, "PBEsol": 2.87, "RPBE": 2.72, "optB86b-vdW": 2.73}, "Si-rich": {"r²SCAN": 1.27, "PBEsol": 1.1, "RPBE": 1.14, "optB86b-vdW": 1.16}}, "activation energy with equilibrium vacancies, eV": {"Rh-rich": {"r²SCAN": 6.05, "PBEsol": 5.97, "RPBE": 5.53, "optB86b-vdW": 5.67}, "Si-rich": {"r²SCAN": 4.36, "PBEsol": 4.2, "RPBE": 3.95, "optB86b-vdW": 4.1}}, "binding energy of the lowest pair, eV": {"r²SCAN": 0.23, "PBEsol": 0.16, "RPBE": 0.2, "optB86b-vdW": 0.2}, "activation energy at a fixed concentration of vacancies, eV": {"r²SCAN": 3.09, "PBEsol": 3.1, "RPBE": 2.81, "optB86b-vdW": 2.94}, "r²SCAN binding energy of a pair 4.2 Å apart, partly with the quicker settings, eV": 0.04, "the path's highest hop that moves the guest": {"in which": "the guest moves 3.23 Å", "its top over the lowest pair, eV": {"r²SCAN": 3.32, "PBEsol": 3.26, "RPBE": 3.01, "optB86b-vdW": 3.13}}, "directions": "That barrier is for travel along [0 1 0] or any equivalent. A vacancy that goes further than 5.2 Å from the guest wasn't tried, and might open more directions at that barrier.", "migration barrier within the (0 0 1) plane or any equivalent (an upper bound), eV": {"r²SCAN": 3.45, "PBEsol": 3.33, "RPBE": 3.11, "optB86b-vdW": 3.14}, "migration barrier in all three dimensions (an upper bound), eV": {"r²SCAN": 4.28, "PBEsol": 4.2, "RPBE": 3.87, "optB86b-vdW": 3.9}, "agreement": "r²SCAN, PBEsol, RPBE and optB86b-vdW put the migration barrier from 3.01 to 3.32 eV, a spread of 9% of r²SCAN's value."}, "rates": {"about": "Each is log₁₀ of a rate in s⁻¹, as ν exp(−E/kT) with that functional's energy. ν is 2.7 THz, the frequency in a sine-shaped well of the limiting hop's r²SCAN height, length and mass. That leaves out the entropy and the number of equivalent hops, which can add two or more decades, and an error of 0.1 eV is 0.75 decades at 400 °C.", "one pair's passages over the highest saddle": {"100 °C": {"r²SCAN": -32.4, "PBEsol": -31.5, "RPBE": -28.2, "optB86b-vdW": -29.9}, "400 °C": {"r²SCAN": -12.4, "PBEsol": -11.9, "RPBE": -10.1, "optB86b-vdW": -11.0}, "800 °C": {"r²SCAN": -3.2, "PBEsol": -2.9, "RPBE": -1.7, "optB86b-vdW": -2.3}}}, "the lowest form, in r²SCAN": {"form": "The guest is on a site of Rh, 0.09 Å from its centre. Empty site: Rh (2.8 Å from the guest).", "guest's nearest atoms' distances, Å": {"Si": [2.4, 2.4, 2.43, 2.46, 2.46, 2.46], "Rh": [2.93, 3.0, 3.0, 3.05, 3.05]}, "guest's Bader charge, e": -1.26, "guest's Bader volume, Å³": 20.0, "guest's moment, μB": 0.0, "relaxation volume, Å³": -3.2, "atoms around the guest (x y z from it, Å)": "Si 1.67 -1.52 -0.84; Si 1.67 1.52 -0.84; Si 0.98 0.00 2.22; Si -1.11 1.52 1.58; Si -1.11 -1.52 1.58; Si -1.84 0.00 -1.63; Rh -2.86 0.00 0.63; Rh -0.10 -1.56 -2.56; Rh -0.10 1.56 -2.56; Rh -0.08 -3.05 0.04; Rh -0.08 3.05 0.04"}, "the highest saddle, in r²SCAN": {"on a hop in which": "the guest moves 3.23 Å", "guest's nearest atoms' distances, Å": {"Si": [2.2, 2.32, 2.6, 2.6, 2.81, 2.81], "Rh": [2.83]}, "guest's Bader charge, e": -1.14, "guest's Bader volume, Å³": 20.9, "guest's moment, μB": 0.0, "relaxation volume, Å³": 0.9, "atoms around the guest (x y z from it, Å)": "Si -1.29 0.00 1.78; Si 1.89 0.00 -1.34; Si 0.93 1.37 2.01; Si 0.93 -1.37 2.01; Si -1.64 1.48 -1.74; Si -1.64 -1.48 -1.74; Rh -0.03 0.00 -2.83; Rh 2.61 1.50 0.33; Rh 2.61 -1.50 0.33; Rh -2.70 1.50 0.46; Rh -2.70 -1.50 0.46"}, "path": {"about": "Energies here are r²SCAN's with the quicker settings, over form A, which is the lowest with the final ones. These hops can be repeated without end, and each round advances the guest by 3.09 Å along [0 1 0] on average.", "forms": {"A": {"energy, eV": 0.0, "form": "The guest is on a site of Rh, 0.09 Å from its centre. Empty site: Rh (2.8 Å from the guest)."}, "B": {"energy, eV": 0.21, "form": "The guest is on a site of Rh, 0.02 Å from its centre. Empty site: Rh (4.2 Å from the guest)."}, "C": {"energy, eV": 0.31, "form": "The guest is on a site of Rh, 0.07 Å from its centre. Empty site: Rh (3.2 Å from the guest)."}}, "hops": [{"from": "A", "to": "B", "in which": "an atom of Rh moves 3.16 Å", "top, eV": 2.93}, {"from": "B", "to": "C", "in which": "an atom of Rh moves 2.72 Å", "top, eV": 2.92}, {"from": "C", "to": "C", "in which": "the guest moves 3.23 Å", "top, eV": 3.36}, {"from": "C", "to": "B", "in which": "an atom of Rh moves 2.72 Å", "top, eV": 2.92}, {"from": "B", "to": "A", "in which": "an atom of Rh moves 3.16 Å", "top, eV": 2.93}]}, "run_times": ["r²SCAN relaxation of the perfect supercell, in our DFT code (96 atoms): 36 s on 16 vCPUs (AMD EPYC).", "r²SCAN single points at the full cutoff, on the fine mesh with a search for lower electronic states, and on the coarse mesh, in our DFT code, 8 runs (95 to 96 atoms): 34 to 115 s each on one H100.", "single points in PBEsol, RPBE, optB86b-vdW, in our DFT code, 4 runs (95 to 96 atoms): 9 to 24 s each on one H100.", "relaxations of a reference crystal or molecule in each functional, in our DFT code, 8 runs (1 to 8 atoms): 11 to 162 s each on 8 vCPUs (AMD EPYC, AMD EPYC 9755, Intel Xeon).", "a search for forms and paths with the learned potential PET-OMat-S 1.0, which only proposes structures (95 atoms): 534 s on 8 vCPUs (Intel Xeon).", "a stretch of the search for the lowest path, which is many r²SCAN relaxations and elastic bands, in our DFT code (95 atoms): 174 s on one H100.", "a search for single sites' forms with the learned potential PET-OMat-S 1.0, which only proposes structures, 2 runs (95 to 96 atoms): 49 to 259 s each on 4 vCPUs (AMD EPYC).", "r²SCAN relaxations of one site, in our DFT code, 2 runs (95 to 96 atoms): 76 to 118 s each on 8 vCPUs (AMD EPYC, AMD EPYC 9755)."]}